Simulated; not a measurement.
{"formula": "PdV4Se8", "space_group": "F-43m", "property": "orbital make-up of the electronic states", "method": {"name": "r²SCAN, with Löwdin's projections of the states", "program": "our DFT code", "known_error": "In our tests on 61 crystals, our DFT code and VASP agreed within 0.05 eV on a centre and 1 point on a share nine times in ten, but another choice of orbitals often changes a share by 10 to 60% of itself, and typically moves a centre by 0.1 eV, or by 0.3 for an early metal's d and 0.7 for a metal's p."}, "notes": ["Our DFT code projects the states on free atoms' orbitals, made orthogonal by Löwdin's method, and our own script averages over energy, so counts and shares are approximate.", "A shell's centre is the mean energy of the middle 80% of its filled states, over all its element's atoms, and its marks are the means around their 10% and 90% points. Its count includes its share of the bonds, so a formally empty shell has one too.", "Energies are from the Fermi level, and states are counted down to −12 eV, or −17 for V 3d and Se 4p. A shell may have gaps between its marks, so its centre is a mean and needn't be a level. Weight in a distant band can pull a mark far out, and the centre too.", "Densities of states are of both spins, and are converged to about 5%, except beside narrow peaks and in dips. Those at the Fermi level are averaged over about 0.1 eV, so beside a steep edge they take in its tail.", "The rest of the states lies in shells that aren't named, such as most elements' outer s, or in no orbital, as between the atoms. Most metals' empty p shells aren't projected on, so their neighbours' counts and shares take in part of that weight.", "These states are calculated without spin–orbit coupling, which would split Se 4p.", "The remaining notes are on the crystal's structure and ground state.", "Without a U, r²SCAN can turn an insulating sulfide or selenide with moments into a metal, as r²SCAN did GaV₄S₈ in our tests, though most such metals had no gap in HSE06 either.", "r²SCAN can give a metal moments that are too large, or that the real one lacks, and can choose the wrong order."], "values": {"filled_shells": {"Pd 4d": {"electrons_per_atom": 9.0, "centre_eV": -2.73, "lower_mark_eV": -4.6, "upper_mark_eV": -0.8}, "V 3d": {"electrons_per_atom": 3.7, "centre_eV": -2.14, "lower_mark_eV": -5.2, "upper_mark_eV": -0.5}, "Se 4p": {"electrons_per_atom": 4.5, "centre_eV": -3.29, "lower_mark_eV": -5.2, "upper_mark_eV": -1.3}}, "states_at_the_fermi_level_per_eV_per_atom": 0.6, "mean_states_per_eV_per_atom_in_ranges_from_the_fermi_level": {"−1.5 to 0 eV": 0.65, "−0.3 to 0 eV": 0.65, "0 to 0.3 eV": 0.37, "0 to 1.5 eV": 0.59}, "shares_at_the_fermi_level_percent": {"Se 4p": 38, "V 3d": 37, "Pd 4d": 20, "the rest": 5}, "states_at_the_fermi_level_per_eV_per_atom_of_its_element": {"Pd 4d": 1.57, "V 3d": 0.72, "Se 4p": 0.38}}, "structure": {"cell": {"a": 10.269}, "sites": [["Pd", "4a", 0, 0, 0], ["V", "16e", 0.3905, 0.3905, 0.3905], ["Se", "16e", 0.1381, 0.1381, 0.1381], ["Se", "16e", 0.6281, 0.6281, 0.6281]], "relaxed_in": "r²SCAN", "starting_structure": "a calculated one from the Alexandria database"}, "ground_state": {"method": "r²SCAN", "program": "our DFT code", "energy_above_hull_meV_per_atom": 60, "magnetic_order": "ferromagnetic"}, "notes_on_the_results": {"notes": ["Within 1.5 eV of the Fermi level the density of states, per eV and atom and averaged over about 0.1 eV, is highest (1.32) at +1.15 eV. It stays above half of that from +1.02 to +1.28 eV. Within 1.5 eV of the Fermi level it is lowest (0.15) at −0.50 eV."]}, "run_times": {"this_property": ["Our DFT code, r²SCAN single point with density of states, 2 runs (13 atoms, 11×11×11 k-mesh for the density of states, spin-polarised): 65 s (6×6×6 k-mesh) and 1.8 min (9×9×9 k-mesh) on 16 vCPUs (Intel Xeon)."]}}